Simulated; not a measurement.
{"formula": "La2ZnPtO6", "space_group": "P2_1/c", "property": "Seebeck coefficient against doping and temperature", "of": {"carriers": "electrons"}, "method": {"name": "Boltzmann equation at a constant relaxation time, on r²SCAN's bands with spin–orbit coupling", "program": "The DFT code and BoltzTraP2 26.3.1"}, "notes": ["BoltzTraP2 interpolated the bands from 137 k-points that symmetry leaves distinct, and misses further points near the edges by about 1 meV.", "Each mass is that of one parabolic band with as many electrons and the same conductivity or Seebeck coefficient.", "The values without an axis are for grains of all orientations side by side. In so low a symmetry the axes are the conductivity's principal ones, which are found anew at each doping and temperature.", "While one sign of carrier conducts, the coefficient depends on how the relaxation time changes with energy, and not on its length. The second set of values has scattering in proportion to the density of states, which in doped crystals missed measurements by more, nearly always falling short, and sometimes had the wrong sign.", "The highest power factor is sought among the dopings of 10¹⁷ to 10²¹ per cm³ that give the coefficient the carriers' own sign, and leave the Fermi level within 0.5 eV of the gap.", "Doping only moves the Fermi level in the static crystal's bands, which is crude at 10²¹ per cm³. Phonon drag and polarons are left out, and whether the crystal can be so doped or so heated isn't calculated.", "The remaining notes are on the crystal's structure and ground state.", "The gap of an oxide of Zn, Cd, In or tetravalent Sn in r²SCAN is often half the real one."], "caution": "Some of these results are doubtful; see the notes after them.", "values": {"net_doping_per_cm3": [1e+18, 1e+19, 1e+20, 1e+21], "seebeck_coefficient_microvolt_per_K": {"300 K": [-610, -412, -223, -75], "600 K": [-703, -504, -309, -130], "900 K": [-749, -551, -353, -163]}, "seebeck_coefficient_with_scattering_by_density_of_states_microvolt_per_K": {"300 K": [-539, -344, -167, -47], "600 K": [-644, -446, -254, -88], "900 K": [-697, -498, -302, -120]}, "seebeck_coefficient_by_axis_microvolt_per_K": {"best conducting": {"300 K": [-610, -413, -224, -75], "600 K": [-703, -504, -309, -129], "900 K": [-749, -551, -354, -164]}, "second": {"300 K": [-612, -414, -224, -77], "600 K": [-705, -507, -311, -133], "900 K": [-752, -553, -356, -165]}, "third": {"300 K": [-607, -410, -221, -74], "600 K": [-700, -501, -306, -126], "900 K": [-745, -547, -350, -159]}}, "conductivity_over_relaxation_time_1e18_per_ohm_m_s": {"300 K": [0.022, 0.22, 2.2, 21], "600 K": [0.021, 0.21, 2.1, 20], "900 K": [0.02, 0.2, 2.0, 18]}, "conductivity_over_relaxation_time_by_axis_1e18_per_ohm_m_s": {"best conducting": {"300 K": [0.024, 0.24, 2.4, 23], "600 K": [0.023, 0.23, 2.3, 22], "900 K": [0.021, 0.21, 2.1, 20]}, "second": {"300 K": [0.023, 0.23, 2.3, 22], "600 K": [0.022, 0.22, 2.2, 21], "900 K": [0.021, 0.21, 2.1, 20]}, "third": {"300 K": [0.02, 0.2, 2.0, 19], "600 K": [0.019, 0.19, 1.9, 18], "900 K": [0.017, 0.17, 1.7, 16]}}, "fermi_level_above_the_conduction_band_bottom_eV": {"300 K": [-0.11, -0.05, 0.02, 0.14], "600 K": [-0.29, -0.17, -0.04, 0.12], "900 K": [-0.48, -0.3, -0.12, 0.09]}, "conductivity_mass_in_electron_masses": {"300 K": [1.3, 1.3, 1.3, 1.3], "600 K": [1.3, 1.3, 1.3, 1.4], "900 K": [1.4, 1.4, 1.4, 1.5]}, "seebeck_mass_in_electron_masses": {"300 K": [2.5, 2.5, 2.5, 2.6], "600 K": [2.5, 2.5, 2.5, 2.5], "900 K": [2.4, 2.4, 2.4, 2.3]}, "highest_power_factor_over_relaxation_time_1e10_W_per_m_K2_s": {"300 K": 14, "600 K": 34, "900 K": 49}, "doping_at_that_power_factor_per_cm3": {"300 K": 4e+20, "600 K": 8e+20, "900 K": 9e+20}, "seebeck_coefficient_at_that_power_factor_microvolt_per_K": {"300 K": -130, "600 K": -148, "900 K": -169}, "gap_of_these_bands_eV": 2.0}, "structure": {"cell": {"a": 5.591, "b": 5.7, "c": 9.703, "beta": 125.19}, "sites": [["La", "4e", 0.2607, 0.0494, 0.7495], ["Zn", "2a", 0, 0, 0], ["Pt", "2d", 0.5, 0, 0.5], ["O", "4e", 0.1648, 0.0213, 0.2525], ["O", "4e", 0.2553, 0.7037, 0.0464], ["O", "4e", 0.3462, 0.2106, 0.0475]], "relaxed_in": "r²SCAN", "starting_structure": "a calculated one from the Open Quantum Materials Database"}, "ground_state": {"method": "r²SCAN", "program": "dft", "energy_above_hull_meV_per_atom": 0, "magnetic_order": "none"}, "notes_on_the_results": {"notes": ["The bands have a gap of 2.00 eV, against a gap of 2.10 eV without spin–orbit coupling. r²SCAN puts empty f bands too low and filled ones too high, so these results would be unreliable if the narrow f bands of La lay near a band edge, which this calculation doesn't tell.", "Within 0.3 eV of their bottom, the conduction bands have minima at Γ (one valley), at the zone-boundary point k = (0.5, 0.5, −0.5) (one valley, 0.01 eV higher) and at the zone-boundary point k = (0.5, 0.5, −0.5) (one valley, 0.03 eV higher). Here k is in the reciprocal axes of the conventional cell. Valleys with a barrier of under 15 meV between them count as one."], "on_the_method": {"known_error": "In our only tests with gaps over 1 eV in r²SCAN, on three oxides and TiCoSb, whose gaps reach 2.2 eV, it fell short of all 14 measured coefficients, typically by a third."}}, "run_times": {"this_property": ["r²SCAN+SOC single point with band energies, 2 runs (20 atoms, 36 k-points): 40 s (bands at 48 k-points) and 70 s (bands at 121 k-points) on 16 vCPUs (AMD EPYC).", "BoltzTraP2, band interpolation and Boltzmann transport (20 atoms, 10 bands, 137 irreducible k-points): 6 s on 4 vCPUs (AMD EPYC).", "BoltzTraP2, band interpolation and search for valleys (20 atoms, 10 bands, 137 irreducible k-points): 2 s on 4 vCPUs (AMD EPYC).", "Together these used 30 vCPU-minutes."]}}